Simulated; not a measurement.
{"formula": "Y8AsP4S3", "space_group": "R-3m", "property": "orbital make-up of the electronic states", "method": {"name": "r²SCAN, with Löwdin's projections of the states", "program": "our DFT code", "known_error": "In our tests on 61 crystals, our DFT code and VASP agreed within 0.05 eV on a centre and 1 point on a share nine times in ten, but another choice of orbitals often changes a share by 10 to 60% of itself, and typically moves a centre by 0.1 eV, or by 0.3 for an early metal's d and 0.7 for a metal's p."}, "notes": ["Our DFT code projects the states on free atoms' orbitals, made orthogonal by Löwdin's method, and our own script averages over energy, so counts and shares are approximate.", "A shell's centre is the mean energy of the middle 80% of its filled states, over all its element's atoms, and its marks are the means around their 10% and 90% points. Its count includes its share of the bonds, so a formally empty shell has one too.", "Energies are from the Fermi level, and states are counted down to −17 eV. A shell may have gaps between its marks, so its centre is a mean and needn't be a level. Weight in a distant band can pull a mark far out, and the centre too.", "Densities of states are of both spins, and are converged to about 5%, except beside narrow peaks and in dips. Those at the Fermi level are averaged over about 0.1 eV, so beside a steep edge they take in its tail.", "The rest of the states lies in shells that aren't named, such as most elements' outer s, or in no orbital, as between the atoms. Most metals' empty p shells aren't projected on, so their neighbours' counts and shares take in part of that weight.", "The d shell of Y is wide enough to take in part of the neighbours' states, so its weight in the filled states and at the Fermi level can be too high."], "values": {"filled_shells": {"Y 4d": {"electrons_per_atom": 2.0, "centre_eV": null, "lower_mark_eV": null, "upper_mark_eV": -0.8}, "As 4s": {"electrons_per_atom": 1.5, "centre_eV": -11.28, "lower_mark_eV": -11.5, "upper_mark_eV": -10.4}, "As 4p": {"electrons_per_atom": 4.0, "centre_eV": -3.08, "lower_mark_eV": -4.5, "upper_mark_eV": -2.1}, "P 3p": {"electrons_per_atom": 4.0, "centre_eV": -3.28, "lower_mark_eV": -4.5, "upper_mark_eV": -2.4}, "S 3p": {"electrons_per_atom": 4.7, "centre_eV": -5.04, "lower_mark_eV": -5.8, "upper_mark_eV": -3.6}}, "states_at_the_fermi_level_per_eV_per_atom": 0.28, "mean_states_per_eV_per_atom_in_ranges_from_the_fermi_level": {"−1.5 to 0 eV": 0.13, "−0.3 to 0 eV": 0.24, "0 to 0.3 eV": 0.31, "0 to 1.5 eV": 0.42}, "shares_at_the_fermi_level_percent": {"Y 4d": 81, "P 3p": 6, "S 3p": 4, "As 4p": 2, "the rest": 6}, "states_at_the_fermi_level_per_eV_per_atom_of_its_element": {"Y 4d": 0.45, "As 4s": 0.002, "As 4p": 0.088, "P 3p": 0.073, "S 3p": 0.065}}, "structure": {"cell": {"a": 7.98, "c": 19.579}, "sites": [["Y", "6c", 0, 0, 0.2469], ["Y", "18h", 0.1668, 0.8332, 0.5807], ["As", "3a", 0, 0, 0], ["P", "3b", 0, 0, 0.5], ["P", "9d", 0.5, 0, 0.5], ["S", "9e", 0.5, 0, 0]], "relaxed_in": "r²SCAN", "starting_structure": "a calculated one from the Alexandria database"}, "ground_state": {"method": "r²SCAN", "program": "our DFT code", "energy_above_hull_meV_per_atom": 2, "magnetic_order": "none"}, "notes_on_the_results": {"notes": ["Part of Y 4d lies far down, among the s bands, which pull its lower mark down to −10.0 eV, and can pull its centre too, which comes out at −3.91 eV, so neither is given as a value.", "Within 1.5 eV of the Fermi level the density of states, per eV and atom and averaged over about 0.1 eV, is highest (0.63) at the upper end of that range. Within 1.5 eV of the Fermi level it is lowest (0.012) at −1.45 eV."]}, "run_times": {"this_property": ["Our DFT code, r²SCAN single point with density of states (16 atoms, 6×6×6 k-mesh, 10×10×10 k-mesh for the density of states): 31 s on 16 vCPUs (AMD EPYC)."]}}